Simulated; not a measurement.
{"formula": "NiPd2Al3", "space_group": "P4/mmm", "property": "electric field gradients and quadrupole couplings", "method": {"name": "r²SCAN", "program": "our DFT code", "known_error": "In our tests on 74 crystals, 83 quadrupole couplings of various elements lay typically 10% from the measured ones, and within 25% four times in five, though small ones can be far off."}, "notes": ["The gradients are for atoms at rest. Vzz is the tensor's principal value of largest size. A coupling is the size of eQVzz/h, for the isotope's tabulated quadrupole moment Q (Stone, IAEA, INDC(NDS)-0833, 2021). A site's number counts its element's sites in the structure's order.", "The gradient at Pd is what is left of large parts that cancel. In our repeats of gradients over 0.3 × 10²¹ V/m² that passed our other checks, our DFT code's and VASP's sizes differed by over a quarter at 3 of 36 sites of Pd and 12 of 55 of Pt.", "The gradient at Ni is less sure than the known error says. In our repeats of gradients over 0.3 × 10²¹ V/m² that passed our other checks, our DFT code's and VASP's sizes differed by over a quarter at 17 of 48 sites of Ni and 12 of 44 of Ir, against 4% of all others."], "caution": "Some of these results are doubtful; see the notes after them.", "values": {"sites": {"Ni": {"Vzz_1e21_V_per_m2": -0.31, "asymmetry": 0.0, "isotope": "61Ni", "quadrupole_coupling_size_MHz": 1.2, "highest_NQR_line_MHz": 0.598}, "Pd": {"Vzz_1e21_V_per_m2": 1.2, "asymmetry": 0.0, "isotope": "105Pd", "quadrupole_coupling_size_MHz": 19.1, "highest_NQR_line_MHz": 5.73}, "Al1": {"Vzz_1e21_V_per_m2": -0.11, "asymmetry": 0.0, "Vzz_axis": "along c", "isotope": "27Al", "quadrupole_coupling_size_MHz": 0.396, "highest_NQR_line_MHz": 0.119}, "Al2": {"Vzz_1e21_V_per_m2": 0.01}}}, "structure": {"cell": {"a": 2.972, "c": 9.102}, "sites": [["Ni", "1a", 0, 0, 0], ["Pd", "2g", 0, 0, 0.3259], ["Al", "1d", 0.5, 0.5, 0.5], ["Al", "2h", 0.5, 0.5, 0.151]], "relaxed_in": "r²SCAN", "starting_structure": "a calculated one from the Alexandria database"}, "ground_state": {"method": "r²SCAN", "program": "our DFT code", "energy_above_hull_meV_per_atom": 34, "magnetic_order": "none"}, "notes_on_the_results": {"notes": ["By Löwdin's projections, Al1's p orbital along the axis of Vzz holds 0.78 electrons, and the two across it 0.76 each on average; Al2's p orbital along the axis of Vzz holds 0.78 electrons, and the two across it 0.79 each on average. These counts move charge from anions to cations, so they compare only between sites with like neighbours, and to about 0.03 electron. In our tests an imbalance of under 0.2 electron followed the gradient poorly.", "At Ni and Pd, a coarser mesh of k-points may change the gradient by up to a quarter, or by 0.04 × 10²¹ V/m² where it is small.", "At Al2 the asymmetry comes out as 0.00, with Vzz along c (towards a neighbouring Al), and 27Al's coupling and highest NQR line as 0.029 and 0.009 MHz. Only Vzz is given as a value, and it shows only that the gradient is near zero, since in a metal so small a one may be mostly the k-mesh's noise."]}, "run_times": {"this_property": ["Our DFT code, r²SCAN single point with electric field gradients (6 atoms, 4,704 k-points): 9 s on 16 vCPUs (AMD EPYC).", "Our DFT code, r²SCAN single point with electric field gradients (6 atoms, 2,250 k-points): 15 s on 4 vCPUs (AMD EPYC).", "Our DFT code, r²SCAN single point (6 atoms, 1,152 k-points): 12 s on 4 vCPUs (AMD EPYC).", "Together these used 4.2 vCPU-minutes."]}}